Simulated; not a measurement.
{"formula": "MgSiO3", "space_group": "R-3", "property": "relaxed structure and ground state", "method": {"name": "r²SCAN+D3", "program": "dft", "in_general": "The crystal is relaxed with density functional theory in a plane-wave PAW code, using r²SCAN+D3, with spin. That is r²SCAN, a meta-GGA functional, with the D3(BJ) correction for dispersion forces. DFT starts from a learned potential's guess (PET-MAD or PET-OMat) where that lies near the starting structure, and from the starting structure too where the guess goes far. A few collinear magnetic orders are tried wherever a moment survives, and the relaxation keeps the starting symmetry unless such an order lowers it. All this is at 0 K, for perfectly ordered crystals, without zero-point energy, spin–orbit coupling or a Hubbard U. D3 adds an attraction between pairs of atoms, whose strength goes by their elements and their numbers of neighbours. It is used with Becke–Johnson damping and without its three-body term. D4 has one, but its pair terms differ too, since they depend on charges and have other fitted numbers. In the binding between layers, chains or molecules, that difference outweighed the triples in about half of 38 crystals that we compared. For some elements the pairs' strength can change abruptly with the number of neighbours, which put steps of up to 75 meV per atom in the energies of their measured crystals as we scaled the cells. Such steps turned up with Cr, Mn, Fe, Co, Ni, Ge, Mo, Tc, Ru, Pd, In, Sn, W, Re, Tl and Pb, though seldom with some of them."}, "values": {"volume_Å3_per_atom": 8.67, "density_g_per_cm3": 3.85, "formation_energy_eV_per_atom": -3.02, "band_gap_eV": 7.23, "least_direct_gap_eV": 7.34, "magnetic_order": "none"}, "structure": {"cell": {"a": 4.717, "c": 13.5}, "sites": [["Mg", "6c", 0, 0, 0.1406], ["Si", "6c", 0, 0, 0.3423], ["O", "18f", 0.0112, 0.3804, 0.9262]], "relaxed_in": "r²SCAN+D3", "starting_structure": "a calculated one from the Materials Project", "before_relaxation": {"space_group": "R-3", "cell": {"a": 4.787, "c": 13.729}, "sites": [["Mg", "6c", 0, 0, 0.1396], ["Si", "6c", 0, 0, 0.3421], ["O", "18f", 0.0114, 0.3815, 0.9265]]}}, "notes_on_the_results": {"notes": ["Relaxed MgSiO₃: space group R-3, 10 atoms in the primitive cell, 8.67 Å³ per atom, 3.85 g/cm³", "Neighbours: Mg has 6 O (3 at 1.99 and 3 at 2.16 Å) [MgO₆ octahedron, angles 71 to 101°]. Si has 6 O (3 at 1.76 and 3 at 1.82 Å) [SiO₆ octahedron, angles 81 to 97°]. O has 2 Si at 1.76 and 1.82 Å and 2 Mg at 1.99 and 2.16 Å. The shortest Mg–Si distance is 2.72 Å, Si–Si 2.73 Å and Mg–Mg 2.81 Å.", "Formation energy: −3.020 eV per atom, from hcp Mg (space group P6_3/mmc), Si (space group Fd-3m) and O₂ molecules.", "Magnetism: no moments survive from a start with parallel spins.", "Band gap (r²SCAN+D3): 7.23 eV, indirect, from a point near k = (0.07, 0.17, 0.06) to Γ. The least direct gap is 7.34 eV, at Γ. Here k is in the reciprocal axes of the conventional cell."]}, "run_times": {"this_calculation": ["r²SCAN+D3 single point, 2 runs (10 atoms): 9 s (448 k-points) and 10 s (100 k-points, spin-polarised) on 4 vCPUs (Intel Xeon).", "r²SCAN+D3 relaxation (10 atoms, 100 k-points, 6 steps): 14 s on 4 vCPUs (Intel Xeon).", "r²SCAN+D3 single point with band energies, 3 runs (10 atoms, 100 k-points): from 3 s (bands at 19 k-points) to 15 s (bands at 139 k-points) on 4 vCPUs, summing to 22 s.", "s-dftd3, D3 dispersion energies at several volumes (10 atoms): 1 s on 4 vCPUs (Intel Xeon).", "Together these used 3.7 vCPU-minutes."]}}